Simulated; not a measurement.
{"fragment": "SiH", "formula": "SiH", "covered_by": "CO*, 8 in the cell, or 7.9 a nm²", "face": "Rh(111)", "about": "Part of a network of reactions for the thermal atomic layer deposition of Rh on itself. The slab was cut from the crystal at rev-vdW-DF2's lattice (a = 3.811 Å), and is 6.6 Å thick, with its lowest 50% of atoms held. In rev-vdW-DF2's tests of this slab with Cl, CO and an adatom, a finer k-mesh than the energies' moved an energy of adsorption by up to 0.01 eV (0.6%), a wider cell (where the site was the same) by 0.04 eV (2.1%), and more held layers by 0.06 eV (3.0%), where the percentages are of those energies' mean size. The clean slab has no moment in rev-vdW-DF2, but r²SCAN+rVV10 has a magnetic state that is 3 meV an atom lower, which isn't used.", "method": "Plane-wave PAW DFT in our DFT code. rev-vdW-DF2 made the structures and vibrations, from starts that learned potentials proposed, and r²SCAN+rVV10, optB88-vdW and RPBE are single points on those structures. optB88-vdW is close kin to rev-vdW-DF2, so their agreement shows little. RPBE has no dispersion, so it binds large fragments too weakly, to the slab and to each other. A star marks what is adsorbed. Energies are electronic, with no zero-point energy unless they say so. PET-MAD ran with D3 dispersion. The slab is Rh64, with its lowest 32 atoms held, in a cell of 1.01 nm² by 22.5 Å, with a dipole correction. Its k-mesh is 2×2 shifted for structures and 3×3 shifted for energies, which are extrapolated from a Gaussian smearing of 0.2 eV. Each energy had a search for lower electronic states. rev-vdW-DF2's also tested for a magnet, and the other methods have spin only where it found one. In a bond or a structure the slab's atoms are marked (s) and the layer's (l), and z is from the slab's highest atom under the layer alone. Atoms count as bonded within 1.22 times the sum of their covalent radii plus 0.1 Å, and hollows of different stacking aren't told apart. Wavenumbers are with the slab held still, so by the reduced mass the stretch of a bond to one of its atoms is too low, by up to about half where that atom is much the lighter. The layer is held still too, so the stretch of a heavy atom's bond to one of its light atoms can be several times too low. The layer's copies are spectators, and whatever the equation names is added to them. Every structure has that same count, which stay whole on the slab but are arranged anew, and its energy is taken against the layer alone, as its own search arranged it, which needn't be the lowest way. What is added can squeeze the spectators into the rest of a small cell, which can cost more than on a wide face at this coverage. Only a metal atom that is added, bare or in a complex, may bond to spectators, and not if one of its ligands is their like. Any other bond to one counts as another species, and so as another step. Whether such a layer would form, or last at a process's temperature, isn't tested here.", "the_layer_alone_in_rev-vdW-DF2": {"copies_by_their_bonds": {"C to 3 Rh": 8}}, "known_errors": ["Against 9 binding energies of H, O and small molecules on Ru, Rh and Ir, derived from measurements, the mean absolute error was 0.33 eV (29% of the mean size) in rev-vdW-DF2, 0.49 (43%) in r²SCAN+rVV10, 0.33 (29%) in optB88-vdW and 0.29 (25%) in RPBE. In rev-vdW-DF2, all of them were too strong. RPBE's error is mostly that of NH₃ and two alkanes, which it binds too weakly or not at all. In rev-vdW-DF2, 7 differences between them of over 0.2 eV (0.61 on average) were 25% off, and 100% had the right sign. So rev-vdW-DF2 missed our pass mark (0.2 eV and 25%, with differences under 50% off and 85% right in sign). Trends between faces are barely tested. No measured case had a halogen, a precursor or a large ligand, or was on Mo or a compound.", "That check is of clean faces. Among spectators only two values were checked, water's binding among O on Ru and CO's barrier to burning among O on Rh (with 0.44 of a layer, against the measured 0.5), and the mean absolute error was 0.18 eV (20% of the mean size) in rev-vdW-DF2, 0.33 (37%) in r²SCAN+rVV10, 0.18 (21%) in optB88-vdW and 0.27 (30%) in RPBE. These are too few for a pass.", "A lower arrangement may exist. A fragment that is no step's reactant has seldom had such a start.", "Of 161 random states and tops on covered faces, a search twice as long from another seed found one lower by over 0.1 eV for 29 (18%), by 1.12 eV at most, and only a higher one for 25. It found one for 1 of the 2 that had none.", "In 14 random cases with no spin in the narrower cells, VASP's r²SCAN+rVV10 gave the saddles' heights over their two ends within 0.008 eV of this program's on average (1.0% of their mean size), and 0.04 eV at worst."], "search": "The learned potential PET-MAD relaxed 56 starts, and then 32 changes to the lowest. Some were set aside, as it broke up (16 starts); it bonded to a spectator (4 starts). Another learned potential relaxed the lowest again. DFT relaxed 5 of the proposed structures.", "reaction": "SiH4(g) → SiH* + 1.5 H2(g)", "its_energy_eV": {"covered": {"rev-vdW-DF2": -1.38, "r²SCAN+rVV10": -1.6, "optB88-vdW": -1.33, "RPBE": -0.75, "range": "0.85 eV, 67% of their mean size (0.27 eV without RPBE)", "signs": "agree"}, "clean": {"rev-vdW-DF2": -1.85, "r²SCAN+rVV10": -2.01, "optB88-vdW": -1.73, "RPBE": -1.4}}, "rise_from_the_clean_face_eV": {"rev-vdW-DF2": 0.47, "r²SCAN+rVV10": 0.41, "optB88-vdW": 0.4, "RPBE": 0.65, "range": "0.25 eV, 52% of their mean size (0.07 eV without RPBE)", "signs": "agree"}, "in_rev-vdW-DF2": {"bonded": "Si to 3 Rh", "bonded_on_the_clean_face": "Si to 3 Rh", "bonds_to_the_slab_Å": {"Si1–Rh(s)": [2.29, 2.29, 2.3]}, "own_bonds_Å": {"Si1–H2": 1.49}, "bader_charge_e": 1.07, "bader_charges_e": {"Si1": 1.63, "H2": -0.56}, "work_function_eV": {"the_layer_alone": 7.17, "with_it": 6.6}, "wavenumbers_cm-1": "228 231 404 523 523 2156", "to_the_nearest_spectators_Å": ["Si1–C(l) 3.08", "Si1–C(l) 3.12", "Si1–C(l) 3.12"], "structure_Å": "Si1 0.00 0.00 1.67; H2 -0.01 0.00 3.16; Rh(s) 0.02 -1.59 0.00; Rh(s) -1.36 0.80 0.01; Rh(s) 1.36 0.77 -0.01; C(l) 2.66 1.53 1.41; C(l) 0.02 -3.11 1.39; C(l) -2.68 1.57 1.39"}, "run_times": ["a search for a fragment's layers with the learned potential PET-MAD (104 atoms): 1,546 s on 16 vCPUs (AMD EPYC).", "anneals by molecular dynamics, and relaxations with a learned potential, and not DFT (80 atoms): 103 s on one shared H100.", "relaxations with a learned potential, and not DFT, 2 runs (80 to 82 atoms): 1 to 2 s each on one shared H100.", "rev-vdW-DF2 relaxation of a slab in our DFT code, 9 runs (80 to 82 atoms): 43 to 326 s each on 16 vCPUs (AMD EPYC, Intel Xeon).", "rev-vdW-DF2 single point on a slab in our DFT code, with a search for lower electronic states, 4 runs (80 to 82 atoms): 22 to 773 s each on 16 vCPUs (AMD EPYC, Intel Xeon).", "a search for a fragment's poses with the learned potential PET-MAD (66 atoms): 64 s on 16 vCPUs (AMD EPYC).", "a search for a fragment's poses among spectators with the learned potential PET-MAD (82 atoms): 185 s on 16 vCPUs (AMD EPYC).", "r²SCAN+rVV10 single point on a slab in our DFT code, with a search for lower electronic states, 2 runs (80 to 82 atoms): 194 to 198 s each on 16 vCPUs (AMD EPYC, Intel Xeon).", "optB88-vdW single point on a slab in our DFT code, with a search for lower electronic states, 2 runs (80 to 82 atoms): 42 to 106 s each on 16 vCPUs (AMD EPYC, Intel Xeon).", "RPBE single point on a slab in our DFT code, with a search for lower electronic states, 2 runs (80 to 82 atoms): 45 to 61 s each on 16 vCPUs (AMD EPYC, Intel Xeon).", "rev-vdW-DF2 force constants of an adsorbate by finite differences in our DFT code (82 atoms): 166 s on 16 vCPUs (Intel Xeon)."]}